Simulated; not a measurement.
{"material": "amorphous SiO₂/largely crystalline HfO₂ with an oxide layer of 75% Lu and 25% Sr", "family": "dipole layers between amorphous silica and largely crystalline hafnia", "design": {"dopant": "Lu", "codopant": "Sr", "share": 25}, "added_cations_1e14_per_cm2": {"Lu": 5.44, "Sr": 1.81}, "method": "Learned potentials made this structure. NEP89 quenched the two films, and PET-MAD relaxed them, and then, with every mass set to 25 u, melted the middle of the stack at 5000 K, held it at 3200 K for 4.5 ps, cooled it to 1400 K in 9 ps and then to 100 K, and relaxed it. r²SCAN at 500 eV (PAW, Γ point, dipole correction) then relaxed it for up to 12 steps, towards 0.12 eV/Å. Atoms tagged 0 stayed where the potentials put them, and those tagged 2 moved as one body. The undoped stacks' and crystalline oxides' values were calculated beforehand in the DFT code, with the same PAW files. A threshold shift is the vacuum step of a blank, which is the same stack with a layer of HfO₂, less this stack's.", "check_against_measurements": "This method missed its check: for six elements, differences between mean shifts were 0.32 V off, where 0.25 was allowed and predicting no change gives 0.44. That supports a large change's direction, and not its size. The other quantities are unchecked. No measured shift was compared for Lu. Measured with Sr alone, in other stacks: the most negative of five caps of unknown dose (Kirsch et al., Applied Physics Letters, 2008), whose shifts were 0.25 to 0.6 V in size (Sivasubramani et al., VLSI Symposium 2007).", "limits": "There is no silicon channel, gate metal or fixed charge, and the layer was put at the interface by hand. The potentials have no explicit long-range electrostatics. PET-MAD's energies favour large dipoles more than r²SCAN's do, so it probably exaggerates differences between layers. The slab's free faces can set its gap. The melt's height is fixed by an assumed volume for each oxide, which the added thickness mostly repeats.", "note": "This is one small glass. Its step scatters from glass to glass by 0.6 to 1.2 V, depending on the layer, so only the mean of many is a prediction. A state's shares are as the DFT code divides it among the atoms, and another division would give other shares.", "zero_of_the_shifts": "The blank only adds HfO₂ to HfO₂, which should shift nothing, yet its vacuum step lies 0.26 ± 0.05 V from that of the stack with no layer, for an unknown cause. So the zero of these shifts is unsure by about that much, and those from the blank were mostly more negative than the measured ones.", "threshold_shift_of_all_cells_V": {"mean": -0.418, "standard_error": 0.079, "cells": 126, "mean_from_the_stack_with_no_layer": -0.154}, "r2SCAN": {"vacuum_step_hafnia_less_silica_eV": -1.739, "slab_gap_eV": 3.76, "highest_filled_state_shares": {"O": 0.87, "Si": 0.03, "Hf": 0.02, "Lu": 0.08, "Sr": 0.0}, "lowest_empty_state_shares": {"O": 0.4, "Si": 0.0, "Hf": 0.6, "Lu": 0.0, "Sr": 0.0}, "threshold_shift_V": 0.732, "largest_force_left_eV_per_angstrom": 0.093, "dopants": {"Lu": {"effective_coordination_number": 5.65, "oxygen_bond_angstrom": 2.226, "share_of_its_oxygens_on_Si": 0.58, "share_of_its_oxygens_on_Hf": 0.54}, "Sr": {"effective_coordination_number": 5.15, "oxygen_bond_angstrom": 2.525, "share_of_its_oxygens_on_Si": 0.38, "share_of_its_oxygens_on_Hf": 0.77}}, "Si_O_Si_bridges": 40, "oxygens_on_one_Si": 16, "O_O_bonds": 0}, "structure_from_the_learned_potentials": {"cell_angstrom": [10.5, 10.5, 29.0], "elements": "O Si O Si O O O O O O Si O Si O O O O Si O Si O O O Si O O Si O O O O Si Si Si O O Si O Si O O O O O O O Si Si Si O Si O Si Si O Si O O O O Si O Si Si O O O O O O Si O O Hf O O Hf Hf Hf Hf O Hf O O Hf O Hf Hf Hf Hf O Hf O O O Hf O O Hf Hf O O O O O O O O O O O Hf Hf O O O O O Hf O Hf Hf O Hf Hf O O O Hf O O O O O O O Hf O O O O O O O Lu O O O O O Lu Lu O O O Lu Sr O Sr O Lu O Lu", "tags": "0111001110100100101001000110011000001110001100011101000001111011111110112112122221121222211112211221122221221212112122212112111222211211111212111111111111111111111", "positions_angstrom": [[3.092, 1.121, 7.601], [10.155, 8.314, 11.845], [0.4, 5.303, 10.314], [5.644, 9.118, 10.811], [2.183, 6.984, 5.809], [3.866, 6.94, 7.85], [1.945, 2.208, 9.653], [10.364, 7.832, 10.282], [6.161, 9.976, 12.074], [9.058, 6.115, 8.519], [2.775, 9.879, 10.777], [5.565, 9.463, 7.442], [1.804, 0.98, 8.566], [7.7, 5.854, 11.093], [3.583, 2.873, 5.787], [0.832, 9.074, 6.448], [0.153, 9.84, 12.13], [8.568, 6.41, 7.008], [1.847, 10.124, 9.485], [7.041, 9.083, 8.004], [3.903, 4.361, 8.084], [5.058, 3.809, 16.81], [1.005, 6.893, 8.121], [4.42, 4.039, 6.569], [9.868, 6.897, 6.119], [0.082, 7.218, 12.939], [4.17, 4.448, 12.699], [9.535, 0.22, 5.44], [8.294, 2.97, 8.069], [2.5, 0.754, 11.766], [3.334, 5.969, 12.771], [8.001, 0.454, 5.973], [0.483, 0.132, 6.175], [3.167, 1.306, 5.995], [6.786, 10.088, 5.235], [8.024, 4.979, 6.386], [10.32, 4.167, 11.323], [6.763, 3.524, 10.087], [8.071, 2.66, 9.672], [7.524, 7.674, 7.25], [7.779, 2.079, 5.794], [0.487, 0.898, 7.621], [6.764, 8.946, 9.621], [5.504, 5.741, 9.463], [7.997, 10.326, 7.502], [5.934, 3.531, 6.776], [3.774, 6.914, 6.206], [6.444, 5.036, 10.598], [2.247, 2.349, 11.236], [7.161, 5.265, 16.682], [7.532, 3.424, 6.718], [0.969, 3.08, 11.927], [3.947, 5.738, 8.957], [5.308, 9.598, 5.845], [4.627, 8.132, 5.494], [0.841, 7.464, 6.597], [4.285, 0.281, 5.428], [3.054, 6.165, 10.232], [5.033, 7.681, 11.386], [10.049, 0.653, 19.112], [8.707, 1.274, 14.78], [4.343, 5.45, 5.742], [10.433, 6.527, 9.326], [3.534, 7.061, 11.512], [8.526, 8.461, 12.045], [9.804, 4.682, 12.774], [9.351, 3.273, 10.459], [4.303, 9.904, 10.271], [7.445, 2.944, 18.04], [1.712, 0.873, 5.363], [8.512, 6.206, 16.344], [8.251, 7.212, 15.155], [3.642, 3.121, 21.759], [3.334, 9.787, 16.434], [1.655, 4.385, 15.521], [8.843, 8.367, 23.713], [0.213, 1.199, 17.168], [10.14, 3.116, 23.341], [2.228, 8.368, 22.24], [4.892, 3.116, 23.343], [6.363, 10.116, 21.951], [5.942, 1.522, 17.642], [3.764, 8.37, 17.8], [8.892, 6.616, 21.756], [6.501, 3.811, 15.251], [8.842, 1.369, 23.713], [10.139, 6.616, 23.341], [10.141, 10.115, 23.342], [7.477, 1.366, 22.238], [3.189, 3.001, 19.616], [2.272, 8.362, 20.124], [6.096, 4.562, 18.417], [1.914, 9.177, 15.115], [8.892, 10.115, 21.756], [3.594, 8.369, 23.717], [3.2, 6.86, 19.118], [8.424, 2.853, 15.151], [3.593, 4.873, 23.717], [2.227, 4.87, 22.242], [0.883, 4.665, 17.539], [5.077, 6.198, 18.789], [0.784, 4.867, 23.764], [3.593, 1.37, 23.716], [8.843, 4.868, 23.714], [1.114, 6.618, 21.952], [1.165, 1.805, 15.52], [8.893, 3.117, 21.755], [6.036, 8.366, 23.761], [10.12, 2.964, 17.879], [6.365, 3.116, 21.952], [9.206, 0.495, 16.122], [4.891, 10.116, 23.342], [8.371, 10.107, 19.621], [8.564, 7.016, 17.773], [6.035, 1.366, 23.764], [2.277, 3.192, 17.833], [1.114, 3.117, 21.954], [1.114, 10.118, 21.953], [7.478, 4.866, 22.238], [7.795, 1.471, 20.176], [2.226, 1.368, 22.242], [9.185, 6.868, 19.665], [7.606, 8.256, 20.084], [7.477, 8.367, 22.238], [1.235, 10.002, 19.626], [2.182, 1.306, 20.116], [5.113, 2.889, 19.203], [3.642, 10.118, 21.758], [4.89, 6.616, 23.342], [6.363, 6.616, 21.951], [3.643, 6.619, 21.757], [7.591, 4.823, 19.948], [6.946, 10.355, 18.17], [0.785, 8.367, 23.765], [9.865, 5.29, 16.118], [6.065, 1.715, 15.639], [8.825, 3.208, 19.489], [2.594, 4.874, 20.01], [3.446, 0.878, 14.575], [0.785, 1.366, 23.765], [9.929, 1.434, 13.682], [6.035, 4.865, 23.763], [1.884, 6.349, 17.728], [1.582, 10.28, 17.704], [5.469, 0.208, 14.113], [3.446, 3.265, 11.8], [5.437, 4.846, 11.863], [10.116, 5.087, 19.237], [2.594, 8.45, 11.609], [7.998, 1.157, 10.204], [8.388, 0.08, 11.946], [10.416, 3.56, 14.485], [5.083, 9.306, 15.562], [10.121, 8.646, 19.61], [4.492, 3.849, 14.172], [3.269, 2.758, 15.831], [1.514, 6.827, 14.771], [7.098, 5.004, 13.947], [6.211, 8.106, 17.351], [7.604, 0.509, 13.92], [8.354, 6.425, 13.02], [4.018, 1.04, 17.342], [1.4, 0.267, 13.831]]}, "structure_after_r2SCAN": {"cell_angstrom": [10.5, 10.5, 29.0], "elements": "O Si O Si O O O O O O Si O Si O O O O Si O Si O O O Si O O Si O O O O Si Si Si O O Si O Si O O O O O O O Si Si Si O Si O Si Si O Si O O O O Si O Si Si O O O O O O Si O O Hf O O Hf Hf Hf Hf O Hf O O Hf O Hf Hf Hf Hf O Hf O O O Hf O O Hf Hf O O O O O O O O O O O Hf Hf O O O O O Hf O Hf Hf O Hf Hf O O O Hf O O O O O O O Hf O O O O O O O Lu O O O O O Lu Lu O O O Lu Sr O Sr O Lu O Lu", "tags": "0111001110100100101001000110011000001110001100011101000001111011111110112112122221121222211112211221122221221212112122212112111222211211111212111111111111111111111", "positions_angstrom": [[3.092, 1.121, 7.601], [10.09, 8.352, 11.769], [0.421, 5.25, 10.242], [5.612, 9.157, 10.749], [2.183, 6.984, 5.809], [3.866, 6.94, 7.85], [1.91, 2.242, 9.599], [10.359, 7.81, 10.25], [6.081, 10.062, 11.989], [9.058, 6.115, 8.519], [2.769, 9.908, 10.733], [5.565, 9.463, 7.442], [1.804, 0.98, 8.566], [7.707, 5.871, 10.984], [3.583, 2.873, 5.787], [0.832, 9.074, 6.448], [0.104, 9.876, 12.001], [8.568, 6.41, 7.008], [1.811, 10.126, 9.468], [7.041, 9.083, 8.004], [3.903, 4.361, 8.084], [4.706, 3.982, 16.605], [1.005, 6.893, 8.121], [4.42, 4.039, 6.569], [9.868, 6.897, 6.119], [-0.013, 7.266, 12.885], [4.12, 4.531, 12.572], [9.535, 0.22, 5.44], [8.294, 2.97, 8.069], [2.527, 0.802, 11.696], [3.307, 6.038, 12.724], [8.001, 0.454, 5.973], [0.483, 0.132, 6.175], [3.167, 1.306, 5.995], [6.786, 10.088, 5.235], [8.024, 4.979, 6.386], [10.31, 4.137, 11.25], [6.733, 3.53, 10.074], [8.028, 2.649, 9.653], [7.524, 7.674, 7.25], [7.779, 2.079, 5.794], [0.487, 0.898, 7.621], [6.761, 8.948, 9.609], [5.509, 5.767, 9.412], [7.997, 10.326, 7.502], [5.934, 3.531, 6.776], [3.774, 6.914, 6.206], [6.437, 5.057, 10.536], [2.238, 2.389, 11.166], [6.855, 5.431, 16.508], [7.532, 3.424, 6.718], [0.944, 3.052, 11.895], [3.947, 5.738, 8.957], [5.308, 9.598, 5.845], [4.627, 8.132, 5.494], [0.841, 7.464, 6.597], [4.285, 0.281, 5.428], [3.05, 6.19, 10.217], [5.018, 7.725, 11.347], [9.75, 0.814, 18.879], [8.532, 1.244, 14.715], [4.343, 5.45, 5.742], [10.436, 6.506, 9.304], [3.517, 7.122, 11.47], [8.467, 8.506, 11.954], [9.756, 4.716, 12.649], [9.332, 3.213, 10.434], [4.274, 9.91, 10.169], [7.096, 3.101, 17.708], [1.712, 0.873, 5.363], [8.225, 6.327, 16.122], [7.937, 7.322, 14.932], [3.228, 3.21, 21.434], [3.078, 9.928, 16.214], [1.405, 4.5, 15.396], [8.429, 8.456, 23.388], [0.122, 1.44, 17.005], [9.725, 3.205, 23.017], [1.814, 8.458, 21.916], [4.477, 3.206, 23.018], [5.949, 10.206, 21.626], [5.666, 1.596, 17.503], [3.484, 8.471, 17.552], [8.478, 6.705, 21.431], [6.336, 3.851, 15.162], [8.428, 1.458, 23.388], [9.725, 6.705, 23.016], [9.727, 10.205, 23.017], [7.062, 1.456, 21.913], [2.866, 3.049, 19.302], [1.888, 8.434, 19.825], [5.731, 4.702, 18.192], [1.686, 9.293, 14.926], [8.477, 10.204, 21.431], [3.18, 8.459, 23.392], [2.88, 6.997, 18.82], [8.209, 2.805, 15.086], [3.179, 4.962, 23.392], [1.813, 4.959, 21.917], [0.603, 4.79, 17.388], [4.756, 6.337, 18.584], [0.37, 4.956, 23.439], [3.179, 1.459, 23.391], [8.429, 4.957, 23.389], [0.7, 6.708, 21.628], [0.928, 1.946, 15.248], [8.479, 3.206, 21.43], [5.622, 8.455, 23.436], [9.758, 3.132, 17.625], [5.951, 3.205, 21.628], [9.164, 0.537, 16.028], [4.477, 10.205, 23.018], [8.064, 10.204, 19.284], [8.294, 7.194, 17.508], [5.621, 1.455, 23.439], [1.823, 3.109, 17.573], [0.7, 3.206, 21.629], [0.7, 10.208, 21.628], [7.064, 4.956, 21.913], [7.369, 1.556, 19.818], [1.812, 1.457, 21.917], [8.853, 6.995, 19.387], [7.256, 8.37, 19.777], [7.062, 8.456, 21.913], [0.881, 10.095, 19.353], [1.826, 1.405, 19.83], [4.806, 3.016, 18.997], [3.228, 10.207, 21.433], [4.476, 6.705, 23.017], [5.949, 6.705, 21.626], [3.229, 6.709, 21.432], [7.241, 4.918, 19.674], [6.653, 10.396, 17.84], [0.371, 8.456, 23.44], [9.572, 5.395, 15.948], [5.771, 1.81, 15.513], [8.458, 3.306, 19.18], [2.183, 4.922, 19.597], [3.227, 0.98, 14.458], [0.371, 1.455, 23.441], [9.637, 1.422, 13.499], [5.621, 4.955, 23.439], [1.574, 6.514, 17.416], [1.353, 10.399, 17.481], [5.266, 0.31, 13.956], [3.419, 3.379, 11.622], [5.426, 4.938, 11.81], [9.776, 5.224, 19.012], [2.583, 8.501, 11.586], [7.89, 1.152, 10.169], [8.304, 0.13, 11.945], [10.133, 3.649, 14.412], [4.793, 9.358, 15.312], [9.773, 8.776, 19.319], [4.388, 3.887, 14.024], [3.04, 2.871, 15.611], [1.469, 6.903, 14.678], [7.14, 4.913, 13.849], [5.925, 8.163, 17.058], [7.409, 0.402, 13.968], [8.293, 6.458, 12.911], [3.736, 1.173, 17.199], [1.195, 0.384, 13.654]]}, "run_times": ["melt and quench of 2 cells with the learned potential PET-MAD, 64 runs (163 atoms): 2,035 to 5,457 s each on 4 vCPUs (AMD EPYC, Intel Xeon).", "r²SCAN relaxation, 127 runs (163 atoms): 138 to 1,285 s each on 16 vCPUs (AMD EPYC, Intel Xeon).", "HSE06 single point, 4 runs (163 atoms): 678 to 1,212 s each on 16 vCPUs (Intel Xeon)."]}